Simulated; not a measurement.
{"formula": "Ca2ThSi8O20", "space_group": "I422", "property": "point defect", "of": {"defect": "Th vacancy"}, "method": {"name": "r²SCAN supercell at one k-point, searched from several starting structures in PBEsol, corrected for its size, and set against HSE06's band edges", "program": "VASP 6.6.1, with our DFT code for the band edges and the permittivity, and pydefect 0.10.1 for the correction"}, "notes": ["Charges from +2 to −4 were calculated, in a supercell of 124 atoms whose images lie 10.6 Å apart. There, at one mean-value k-point, away from Γ, VASP relaxed 47 defect structures with PBEsol, and then, with r²SCAN, the best at each charge that the defect held. A relaxation stops, often at its first step in the second functional, once it is predicted to gain under 4 meV more in the first or 8 meV in the second, and that gain is counted. One that runs out of steps may have up to 50 meV left. The size correction (after Kumagai and Oba) uses a static permittivity of 6.1 to 7.1 by axis.", "The remaining notes are on the crystal's structure and ground state.", "The gap in r²SCAN is typically 20 to 30% too narrow, by our tests."], "caution": "Some of these results are doubtful; see the notes after them.", "values": {"stable_charges": null, "transition_levels": null, "formation_energy_with_fermi_level_at_valence_band_top_eV": null, "formation_energy_with_fermi_level_in_mid_gap_eV": null}, "structure": {"cell": {"a": 7.478, "c": 15.041}, "sites": [["Ca", "4c", 0, 0.5, 0], ["Th", "2a", 0, 0, 0], ["Si", "16k", 0.1674, 0.2479, 0.6474], ["O", "8j", 0.2037, 0.7037, 0.25], ["O", "16k", 0.0485, 0.2463, 0.3733], ["O", "16k", 0.106, 0.2569, 0.9193]], "relaxed_in": "r²SCAN", "starting_structure": "a measured one from the Crystallography Open Database"}, "ground_state": {"method": "r²SCAN", "program": "our DFT code", "energy_above_hull_meV_per_atom": 0, "magnetic_order": "none"}, "notes_on_the_results": {"notes": ["The band edges are HSE06's, by our DFT code, 6.8 eV apart. Aligned by the mean electrostatic potential, HSE06's valence-band top lies 0.83 eV below r²SCAN's, and its conduction-band bottom 0.35 eV above r²SCAN's, whose gap is 5.60 eV with the supercell's settings. These values leave out spin–orbit coupling, which hardly changes the ground state's gap. Unless it is said below, a deep level stays put while those edges move, so its depth changes by that edge's shift.", "The defect's levels aren't settled, since at a charge of +2 a run didn't finish or didn't settle, and at a charge of 0 the whole cell rearranged. Started from the same rearrangement, the perfect supercell gains nothing that matters in PBEsol, so the rearrangement is the defect's own, and reaches too far for this cell.", "The study goes on without counting those runs of the defect, so none of the numbers below is settled. As the Fermi level rises through the gap, the defect's charge goes from +2 to +1, then −3. (+2/+1) lies 0.84 eV above the valence-band top and 5.95 eV below the conduction-band bottom. (+1/−3) lies 1.37 eV above the valence-band top and 5.42 eV below the conduction-band bottom. It takes more than one electron at once (negative U), and there the charge 0 lies 0.02 eV higher, −1 lies 0.08 eV higher and −2 lies 0.84 eV higher.", "At a charge of −3, with one unpaired electron and 77% of the atoms' spin on two O, one Ca atom nearby moves 3.8 Å, into the empty site, and then has 8 O at 2.39 to 2.60 Å. At a charge of +1, with one unpaired electron and 81% of the atoms' spin on four O, its 8 nearest O (at first 2.41 Å away) move about 0.1 Å outwards, and 4 atoms have between them formed 2 O–O bonds of 1.47 Å. At a charge of +2, with two unpaired electrons and 79% of the atoms' spin on four O, its 8 nearest O (at first 2.41 Å away) move about 0.05 Å outwards, and 4 atoms have between them formed 2 O–O bonds of 1.47 Å.", "Formation energy, not settled: 6.14 eV with the Fermi level in mid-gap (10.01 eV at the valence-band top and −4.05 eV at the conduction-band bottom), under the conditions of growth that favour the defect most, with a chemical potential, counted from the element at 0 K, of −10.53 eV for Th, in equilibrium with O₂ gas at 1000 K and 1 bar, solid SiO₂ from the Materials Project and solid CaSiO₃ from the Materials Project. Under the conditions that favour it least, it costs 6.91 eV more. Where the energy is below zero, the defect would form until it had moved the Fermi level.", "At a charge of +1 the defect can capture an electron from the conduction-band bottom, which frees 5.40 eV. Its luminescence isn't settled, since its levels aren't, so these numbers are only for information. The atoms then move, by 11.8 amu^½ Å in mass-weighted distance, and give 3.50 eV to phonons, so the emission peaks at 1.90 eV. Of that relaxation, 0.33 eV is the correction for the cell's size, mostly for the ions' polarisation beyond it. The motion and its forces are only those within the cell. By the forces that set off that motion, the phonons' mean energy is 96 meV, and so the Huang–Rhys factor is 37. That makes the band 1.36 eV wide at half its height in the cold, and 1.40 eV at 300 K. The two states' parabolas cross 0.26 eV up, which is the classical barrier to capture without light. Any error in HSE06's gap passes into these energies. This capture is at the level (+1/0), 1.39 eV above the valence-band top and 5.40 eV below the conduction-band bottom. That isn't among the levels above, since the state at a charge of 0 misses being stable by 0.02 eV where it comes nearest. In that state, with two unpaired electrons and 71% of the atoms' spin on four O, its 8 nearest O (at first 2.41 Å away) move by up to 0.3 Å outwards, and two O have formed a bond of 1.46 Å.", "At a charge of +2, 0 and −2 at least one starting structure didn't settle, or rearranged the whole cell, and is left out. At a charge of −2 or above, the vacancy's holes can bond the anions around it in many ways. So further starting structures brought those anions together, or moved one towards the empty site. The most promising new structures, if any, were also relaxed in r²SCAN, and count where it finds them clearly lower. A still lower one isn't ruled out.", "These further numbers aren't settled. Another state at a charge of 0 isn't counted, since the whole cell rearranged. If it is counted, then by r²SCAN's own states, at +2, +1, 0, −1, −2, −3 and −4, (+1/0) lies 1.07 eV above the valence-band top, and (0/−3) lies 1.47 eV above the valence-band top.", "Each charge's spin was chosen at a k-point that splits degenerate levels, and in PBEsol unless another came close there, so a higher one may be the true one. At a charge of −3 it has in effect become Ca on Th's site beside a vacancy of Ca. No barrier to that change was calculated, so a plain vacancy may persist, with other levels. Only the nearest neighbours are listed, so longer bonds may be left out."], "on_the_method": {"known_error": "This sort of defect wasn't checked systematically, but donors' levels deeper than 0.1 eV were 0.4 eV from measured ones on average, and anion vacancies' 0.6 eV; formation energies were 0.5 eV off for Schottky and Frenkel pairs, nearly all in halides, and a like calculation of neutral oxygen vacancies was 0.8 eV off."}}, "run_times": {"this_property": ["Our DFT code, r²SCAN single point (31 atoms, 3×3×3 k-mesh): 19 s on 4 vCPUs (AMD EPYC).", "Our DFT code, HSE06 single point (31 atoms, 16 k-points): 49 s on 16 vCPUs (AMD EPYC).", "Our DFT code, r²SCAN single point with band energies (31 atoms, 75 k-points, bands at 4 k-points): 32 s on 4 vCPUs (AMD EPYC).", "Our DFT code, r²SCAN DFPT Γ-point phonons, permittivity and Born charges with their ground state (31 atoms, 3×3×3 k-mesh, further k-points of its own for the field's response): 73 s on 16 vCPUs (AMD EPYC).", "pydefect, finite-size charge corrections, 48 runs: 2 to 4 s each on 4 vCPUs, summing to 2.5 min.", "Its runs, timed or not, include those on the perfect crystal, and any on an element, but not those behind its hull of competing phases."]}}